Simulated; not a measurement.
{"formula": "YAu2Zn9", "space_group": "I4_1/amd", "property": "Mössbauer parameters", "of": {"nucleus": "197Au"}, "method": {"name": "r²SCAN", "program": "dft", "known_error": "Those of linear gold(I) were 11 to 38% too small, and those of square-planar gold(III) up to 1.9 mm/s off, most of all where the measured one is near zero."}, "notes": ["Spin–orbit coupling is left out, which can move the gradients at and beside Au. In our tests it moved some heavy elements' by next to nothing, and Bi's in Bi₂Se₃ by over half.", "The line was fitted to shifts from −1.47 to +2.45 mm/s, so one outside that range may be further off."], "structure": {"origin_choice": 2, "cell": {"a": 10.598, "c": 6.838}, "sites": [["Y", "4a", 0, 0.75, 0.125], ["Au", "8d", 0, 0, 0.5], ["Zn", "4b", 0, 0.25, 0.375], ["Zn", "32i", 0.121, 0.0421, 0.172]], "relaxed_in": "r²SCAN", "starting_structure": "a calculated one from the Alexandria database"}, "values": {"sites": {"Au": {"isomer_shift_mm_per_s": null, "quadrupole_splitting_mm_per_s": 1.27, "Vzz_1e21_V_per_m2": 11.6, "asymmetry": 0.45, "Vzz_axis": "towards a neighbouring Zn"}}}, "ground_state": {"method": "r²SCAN", "program": "dft", "energy_above_hull_meV_per_atom": 0, "magnetic_order": "none"}, "notes_on_the_results": {"notes": ["The parameters are for atoms at rest. Velocities are for the γ ray of 77.3 keV. The splitting has the sign of eQVzz, for the ground level's tabulated quadrupole moment Q of +547 mb (Stone, IAEA, INDC(NDS)-0833, 2021).", "At Au the isomer shift comes out as +3.06 mm/s.", "By Löwdin's projections in the DFT code, Au's d orbitals hold 9.75 electrons, and dxy + dx²−y² − (dxz + dyz)/2 − dz² is −0.02, with z along the axis of Vzz. These counts move charge from anions to cations, so they compare only between sites with like neighbours, and to about 0.03 electron. A positive imbalance makes Vzz more positive, but uneven p orbitals, which aren't counted, often outweigh it.", "The isomer shift is against a source in Pt, from the density at the nucleus by a straight line that is fitted to the measured shifts of 12 sites. It misses those by nearly a fifth of their range, so the shift isn't given as a value."]}, "run_times": {"this_property": ["r²SCAN single point with electric field gradients (24 atoms, 500 k-points): 1.8 min on 4 vCPUs (Intel Xeon).", "r²SCAN single point with electric field gradients on a coarser k-mesh as a check (24 atoms, 256 k-points): 65 s on 4 vCPUs (Intel Xeon).", "r²SCAN single point (24 atoms, 256 k-points): 23 s on 16 vCPUs (AMD EPYC).", "Together these used 17 vCPU-minutes."]}}